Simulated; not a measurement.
{"property": "hyperfine couplings of a paramagnetic defect, as ESR and ENDOR would see them", "host": "monoclinic ZrO₂", "formula": "ZrO2", "defect": "Hf on a site of Zr next to La on a site of Zr", "symbol": "Hf_Zr–La_Zr", "charge": 0, "spin_S": "1/2", "method": "Every coupling is calculated by DFT, and not measured, in the plane-wave PAW program VASP 6.6.1 (a patched build), with the tensors as in Szász, Hornos, Marsman and Gali (Phys. Rev. B 88, 075202). Each is under its method's name: the screened hybrid HSE06; DD-PBE0, an unscreened hybrid with a share of 1/ε∞ = 0.206 of exact exchange (with ε∞ from r²SCAN in our DFT code); the meta-GGA r²SCAN; or the GGA PBEsol. With less exact exchange a trapped carrier tends to spread further. The cell has 144 sites, on r²SCAN's lattice from our DFT code, with the Γ point alone, a cutoff of 400 eV and the PAW files Hf_sv, La_GW, O and Zr_sv_GW. The starting structure and the spin came from an earlier search over sites, shapes and spins, in r²SCAN and HSE06 in our DFT code. HSE06 relaxed it at that spin, aiming at forces under 0.05 eV/Å. Each method was then made self-consistent at that one structure and spin, from HSE06's orbitals. The contact term includes VASP's perturbative term for the core's polarisation at O, which VASP finds with a GGA's potential in every method. It leaves out the frozen core's polarisation at Hf, La and Zr. No quadrupole coupling is given for La and Hf, as the field gradient there depends too much on the PAW file or on spin–orbit coupling. The calculation is scalar-relativistic, with no spin–orbit coupling, and so has no g shift and no orbital term. It has no vibrations either. Nuclear spins, moments and abundances are from EasySpin's table, after Stone (IAEA INDC(NDS)-0658 and 0650).", "lab_check": "For nuclei other than transition-metal guests' own, the method passed its check against 73 measured couplings of 45 centres: HSE06's median error in a coupling's size was 7%, with 65 within 30%. DD-PBE0's was 7%, r²SCAN's 10% and PBEsol's 19%. HSE06's median error in 16 measured quadrupole couplings' sizes was 8%, and 58 of 71 centres had the point group of their source's model. Signs weren't checked, and many of the measured values were read from abstracts or from others' tables. Another 8 measured centres have no finished calculation.", "known_error": "In tests in HSE06 on a few centres, the largest coupling of the atom with the most spin changed by up to 7% in a cell twice as large (5 centres, in SiC, AlN, Si₃N₄ and HfO₂), by up to 3% with a higher cutoff and finer grids (9 centres), and by under 1% when relaxed further (10). In the first two of those tests, weaker couplings changed by up to 11% and 6%. All of those were at the Γ point. For five more centres in smaller cells of InGaZnO₄, In₂O₃ and ZnO, three of them at a mean-value point, the higher cutoff and finer grids changed none by over 4%. In narrower gaps the spin reaches further, and the errors are larger: for Se⁺ in Si, in PBEsol, 512 sites on a mesh changed the nearest Si's coupling by about 20%, and a weaker one by over a factor of two. Each PAW file was tested on a few small radicals or free ions, against all-electron X2C in PySCF in the same functional, with the coupling's operator by our own code. Each isotope below has VASP's error in a for the worst test with s-like spin, and for the worst with pure p or d spin, whose a comes from polarisation alone, where there was such a test. Those errors are percentages of the all-electron HSE06 value, and a positive one lies on the side away from zero. With p or d spin, much of r²SCAN's and PBEsol's difference from HSE06 in a is this error in the core's treatment, so b and the atoms' spins compare the functionals more fairly. The field gradients weren't tested in that way. Quadrupole couplings of B, Zn, Ga, Ge and In may be somewhat off. Searching 61 defects again, with three times the random moves, found a lower state at 7 of their 183 stable charges (4%).", "definitions": "Couplings are for H = S·A·I, with the state's whole spin S, and include the sign of the isotope's magnetic moment. The isotropic part a is the contact term. The axial part b is half of the dipolar principal value of largest size, so an axial tensor has a + 2b along its axis and a − b across it. At g = 2, 28.0 MHz splits a line by 1 mT. Vzz is the electric field gradient's principal value of largest size, and η is |Vxx − Vyy|/|Vzz|. In the methods other than HSE06, b and Vzz are from the principal values whose axes lie nearest to HSE06's. An atom's spin is the net spin, in electrons, of all the space that is nearer to it than to any other atom, so a vacancy's is shared among its neighbours. The parts by angular momentum are those within its PAW sphere, which misses much of a diffuse orbital and can take in some of a neighbour's. Places are in Å from the defect's middle. They and the axes are in the Cartesian frame of the primitive cell below. A small v is a vacancy.", "notes": ["The search met a lower state, at this charge or another, in which the host had rearranged further or another defect had formed. That state wasn't taken as a start.", "A small a of Zr is rough, and wasn't used in finding the point group. The couplings were calculated with VASP's fine grid doubled. "], "structure_in_HSE06": {"in_words": "One La lies on a 7-fold site of Zr, with 7 O at 2.25 to 2.45 Å. One Hf lies on a 7-fold site of Zr, with 7 O at 2.02 to 2.50 Å. Those two atoms are 3.93 Å apart.", "atoms_as_element_x_y_z_spin": ["La 1.43 1.33 -0.26 0.02", "Hf -1.43 -1.33 0.26 -0.01", "O 0.37 -2.25 0.42 0.00", "O -0.66 0.29 -0.72 0.48", "O -2.49 -2.76 1.38 0.00", "O -2.07 -2.63 -1.26 0.00", "O -0.55 -0.46 1.98 0.00", "O -2.93 -0.08 1.13 0.00", "O 0.29 3.12 0.49 0.00", "O 2.34 -0.20 1.24 0.00", "O 0.70 2.13 -2.37 0.01", "O 3.16 2.61 -1.36 0.01", "O 2.75 -0.24 -1.57 0.00", "O 2.71 2.54 1.44 0.01", "O -2.56 -0.05 -1.57 0.47"]}, "spin_on_all_atoms_by_element": {"HSE06": {"Hf": -0.01, "La": 0.02, "O": 1.01, "Zr": -0.02}, "DD-PBE0": {"Hf": -0.01, "La": 0.02, "O": 1.01, "Zr": -0.01}, "r²SCAN": {"Hf": -0.01, "La": 0.02, "O": 1.01, "Zr": -0.02}, "PBEsol": {"Hf": -0.01, "La": 0.03, "O": 0.99, "Zr": -0.01}}, "isotopes": {"¹³⁹La": {"I": "7/2", "γ/2π_MHz/T": 6.061, "Q_barn": 0.2, "natural_abundance_percent": 99.91, "tests_on_radicals": {"with pure d spin": "none", "with s-like spin": {"all_electron_a_in_HSE06_MHz": 2920, "VASP's_error_percent": {"HSE06": -8, "r²SCAN": -11, "PBEsol": -17}}, "VASP's_error_in_b_in_HSE06_percent": -2}}, "¹⁷⁷Hf": {"I": "7/2", "γ/2π_MHz/T": 1.728, "Q_barn": 3.37, "natural_abundance_percent": 18.6, "tests_on_radicals": {"with pure d spin": "none", "with s-like spin": {"all_electron_a_in_HSE06_MHz": 511, "VASP's_error_percent": {"HSE06": 10, "r²SCAN": 10, "PBEsol": 12}}, "VASP's_error_in_b_in_HSE06_percent": -7}}, "¹⁷O": {"I": "5/2", "γ/2π_MHz/T": -5.774, "Q_barn": -0.0256, "natural_abundance_percent": 0.038, "tests_on_radicals": {"with s-like spin": {"all_electron_a_in_HSE06_MHz": -275, "VASP's_error_percent": {"HSE06": 3, "r²SCAN": 15, "PBEsol": 6}}, "with pure p spin": {"all_electron_a_in_HSE06_MHz": -58.8, "VASP's_error_percent": {"HSE06": 5, "r²SCAN": 69, "PBEsol": 19}}, "VASP's_error_in_b_in_HSE06_percent": 2}}, "⁹¹Zr": {"I": "5/2", "γ/2π_MHz/T": -3.975, "Q_barn": -0.176, "natural_abundance_percent": 11.22, "tests_on_radicals": {"with pure d spin": {"all_electron_a_in_HSE06_MHz": 241, "VASP's_error_percent": {"HSE06": 16, "r²SCAN": 58}}, "with s-like spin": {"all_electron_a_in_HSE06_MHz": -255, "VASP's_error_percent": {"HSE06": -12, "r²SCAN": -9, "PBEsol": -10}}, "VASP's_error_in_b_in_HSE06_percent": 0}}}, "about_the_shells": "No symmetry was imposed on the runs. The approximate point group has those of the crystal's operations that keep the nearby atoms within 0.07 Å (0.2 Å in a flexible network, if its bonds match), and the main spins and their couplings within 15%, in HSE06 or on a mesh if one was run. Spins and tensors are averaged over it, since the supercell and its k-point often have less symmetry than the defect. Where they split like nuclei by more than that, the group found is too low. A shell is the nuclei of one element that lie about as far from the defect's middle and whose principal values match within about 5% of the largest, by symmetry or by chance. Its values are their mean, and its place, neighbours and axis are those of one of them. Only the defect's own atoms, those with the most spin and the most strongly coupled are given, and none that lies nearly as close to the defect's image in the next cell. The values are for one frozen structure, whose spin can be gathered on fewer atoms than ESR finds. A real centre that hops or tunnels between like distortions shows their average, and one on another of the host's sites may differ.", "approximate_point_group": "C1", "shells": [{"nucleus": "¹³⁹La", "count": 1, "role": "the defect's own", "place_Å": "1.43 1.33 -0.26", "from_the_nearest_atom_with_the_most_spin_Å": 2.38, "neighbours": "7 O at 2.25 to 2.45 Å", "spin_on_each_atom": {"HSE06": 0.021, "DD-PBE0": 0.022, "r²SCAN": 0.023, "PBEsol": 0.025}, "spin_in_its_sphere_in_HSE06": {"s": 0.003, "p": 0.014, "d": 0.003, "f": 0.003}, "isotropic_a_MHz": {"HSE06": 116, "DD-PBE0": 114, "r²SCAN": 130, "PBEsol": 90.0}, "axial_b_MHz": {"HSE06": 36.2, "DD-PBE0": 36.9, "r²SCAN": 40.0, "PBEsol": 43.2}, "principal_values_in_HSE06_MHz": [189, 80.3, 79.7], "axis_of_b_in_HSE06": "0.85 0.50 0.19"}, {"nucleus": "¹⁷⁷Hf", "count": 1, "role": "the defect's own", "place_Å": "-1.43 -1.33 0.26", "from_the_nearest_atom_with_the_most_spin_Å": 2.04, "neighbours": "7 O at 2.02 to 2.50 Å", "spin_on_each_atom": {"HSE06": -0.015, "DD-PBE0": -0.014, "r²SCAN": -0.013, "PBEsol": -0.009}, "spin_in_its_sphere_in_HSE06": {"s": -0.001, "p": -0.001, "d": -0.014}, "isotropic_a_MHz": {"HSE06": -22.0, "DD-PBE0": -20.5, "r²SCAN": -18.4, "PBEsol": -14.0}, "axial_b_MHz": {"HSE06": -0.9, "DD-PBE0": -0.85, "r²SCAN": -0.75, "PBEsol": -0.6}, "principal_values_in_HSE06_MHz": [-23.8, -21.5, -20.7], "axis_of_b_in_HSE06": "0.35 -0.50 0.79"}, {"nucleus": "¹⁷O", "count": 1, "place_Å": "-2.56 -0.05 -1.58", "from_the_nearest_atom_with_the_most_spin_Å": 2.11, "neighbours": "1 O at 2.11 Å, 3 Zr at 2.21 to 2.25 Å and 1 Hf at 2.50 Å", "spin_on_each_atom": {"HSE06": 0.471, "DD-PBE0": 0.466, "r²SCAN": 0.445, "PBEsol": 0.41}, "spin_in_its_sphere_in_HSE06": {"s": 0.012, "p": 0.403}, "isotropic_a_MHz": {"HSE06": -74.4, "DD-PBE0": -69.8, "r²SCAN": -94.0, "PBEsol": -52.4}, "core's_part_of_a_in_HSE06_MHz": 65.6, "axial_b_MHz": {"HSE06": -76.2, "DD-PBE0": -75.2, "r²SCAN": -72.0, "PBEsol": -63.9}, "principal_values_in_HSE06_MHz": [-227, 2.21, 1.27], "axis_of_b_in_HSE06": "0.89 0.01 0.46", "quadrupole_coupling_eQVzz/h_MHz": {"HSE06": -7.48, "DD-PBE0": -7.36, "r²SCAN": -6.87, "PBEsol": -5.99}, "η_in_HSE06": 0.04}, {"nucleus": "¹⁷O", "count": 1, "role": "the one with the most spin in HSE06", "place_Å": "-0.66 0.29 -0.72", "neighbours": "1 Hf at 2.04 Å, 1 O at 2.11 Å, 1 Zr at 2.12 Å and 1 La at 2.38 Å", "spin_on_each_atom": {"HSE06": 0.477, "DD-PBE0": 0.471, "r²SCAN": 0.453, "PBEsol": 0.415}, "spin_in_its_sphere_in_HSE06": {"s": 0.01, "p": 0.415}, "isotropic_a_MHz": {"HSE06": -57.0, "DD-PBE0": -52.5, "r²SCAN": -77.4, "PBEsol": -36.3}, "core's_part_of_a_in_HSE06_MHz": 67.8, "axial_b_MHz": {"HSE06": -78.8, "DD-PBE0": -77.7, "r²SCAN": -75.1, "PBEsol": -66.2}, "principal_values_in_HSE06_MHz": [-215, 22.5, 21.0], "axis_of_b_in_HSE06": "0.92 0.15 0.37", "quadrupole_coupling_eQVzz/h_MHz": {"HSE06": -7.96, "DD-PBE0": -7.81, "r²SCAN": -7.25, "PBEsol": -6.33}, "η_in_HSE06": 0.31}, {"nucleus": "⁹¹Zr", "count": 1, "place_Å": "-0.97 1.05 -2.67", "from_the_nearest_atom_with_the_most_spin_Å": 2.12, "neighbours": "7 O at 2.01 to 2.35 Å", "spin_on_each_atom": {"HSE06": -0.015, "DD-PBE0": -0.014, "r²SCAN": -0.013, "PBEsol": -0.01}, "spin_in_its_sphere_in_HSE06": {"s": -0.002, "d": -0.011}, "isotropic_a_MHz": {"HSE06": 15.6, "DD-PBE0": 13.5, "r²SCAN": 11.6, "PBEsol": 11.5}, "axial_b_MHz": {"HSE06": -0.96, "DD-PBE0": -0.98, "r²SCAN": -1.04, "PBEsol": -1.22}, "principal_values_in_HSE06_MHz": [17.3, 15.7, 13.6], "quadrupole_coupling_eQVzz/h_MHz": {"HSE06": -43.9, "DD-PBE0": -43.8, "r²SCAN": -43.2, "PBEsol": -43.2}, "η_in_HSE06": 0.11}, {"nucleus": "⁹¹Zr", "count": 1, "place_Å": "-3.20 -1.66 -2.95", "from_the_nearest_atom_with_the_most_spin_Å": 3.9, "neighbours": "7 O at 2.03 to 2.33 Å", "spin_on_each_atom": {"HSE06": 0.004, "DD-PBE0": 0.004, "r²SCAN": 0.004, "PBEsol": 0.005}, "spin_in_its_sphere_in_HSE06": {"s": 0.001, "p": 0.002, "d": 0.001}, "isotropic_a_MHz": {"HSE06": -5.05, "DD-PBE0": -4.67, "r²SCAN": -3.34, "PBEsol": -1.81}, "axial_b_MHz": {"HSE06": -3.45, "DD-PBE0": -3.51, "r²SCAN": -3.59, "PBEsol": -3.74}, "principal_values_in_HSE06_MHz": [-12.0, -1.63, -1.56], "axis_of_b_in_HSE06": "0.06 0.69 0.72", "quadrupole_coupling_eQVzz/h_MHz": {"HSE06": 23.0, "DD-PBE0": 22.9, "r²SCAN": 22.1, "PBEsol": 21.6}, "η_in_HSE06": 0.87}, {"nucleus": "¹⁷O", "count": 1, "place_Å": "-4.87 -0.48 -3.22", "from_the_nearest_atom_with_the_most_spin_Å": 4.96, "neighbours": "3 Zr at 2.06 to 2.16 Å", "spin_on_each_atom": {"HSE06": 0.013, "DD-PBE0": 0.014, "r²SCAN": 0.018, "PBEsol": 0.023}, "spin_in_its_sphere_in_HSE06": {"p": 0.012}, "isotropic_a_MHz": {"HSE06": -1.99, "DD-PBE0": -1.86, "r²SCAN": -3.04, "PBEsol": -1.23}, "core's_part_of_a_in_HSE06_MHz": 1.91, "axial_b_MHz": {"HSE06": -2.43, "DD-PBE0": -2.56, "r²SCAN": -3.16, "PBEsol": -3.73}, "principal_values_in_HSE06_MHz": [-6.84, 0.5, 0.39], "axis_of_b_in_HSE06": "0.65 0.50 0.57", "quadrupole_coupling_eQVzz/h_MHz": {"HSE06": -0.68, "DD-PBE0": -0.65, "r²SCAN": -0.55, "PBEsol": -0.56}, "η_in_HSE06": 0.76}, {"nucleus": "⁹¹Zr", "count": 1, "place_Å": "-3.60 1.47 -0.28", "from_the_nearest_atom_with_the_most_spin_Å": 3.19, "neighbours": "7 O at 2.04 to 2.25 Å", "spin_on_each_atom": {"HSE06": -0.004, "DD-PBE0": -0.004, "r²SCAN": -0.004, "PBEsol": -0.003}, "spin_in_its_sphere_in_HSE06": {"s": -0.001, "d": -0.003}, "isotropic_a_MHz": {"HSE06": 4.59, "DD-PBE0": 4.34, "r²SCAN": 4.49, "PBEsol": 4.25}, "axial_b_MHz": {"HSE06": 0.16, "DD-PBE0": 0.14, "r²SCAN": 0.18, "PBEsol": 0.09}, "principal_values_in_HSE06_MHz": [4.9, 4.49, 4.37], "axis_of_b_in_HSE06": "-0.62 0.67 0.40", "quadrupole_coupling_eQVzz/h_MHz": {"HSE06": -22.1, "DD-PBE0": -22.0, "r²SCAN": -21.8, "PBEsol": -21.5}, "η_in_HSE06": 0.57}], "agreement_between_methods": {"about": "Each is against HSE06. The overlap is 1 − Σ|s − s′|/Σ(|s| + |s′|) over all atoms, and is 1 where their spins are the same. The counts and the mean are over the shells above that have a principal value of 5 MHz or more in HSE06, and the mean is of the changes' sizes, in the principal value whose axis lies nearest to that of HSE06's largest. DD-PBE0 has nearly HSE06's share of exact exchange in this host, so their agreement is little test.", "DD-PBE0": {"overlap_of_the_atoms'_spins": 0.99, "shells_with_the_same_sign_of_a": "7 of 7", "same_strongest_shell": true, "mean_change_in_the_largest_principal_value_percent": 4}, "r²SCAN": {"overlap_of_the_atoms'_spins": 0.95, "shells_with_the_same_sign_of_a": "7 of 7", "same_strongest_shell": true, "mean_change_in_the_largest_principal_value_percent": 16}, "PBEsol": {"overlap_of_the_atoms'_spins": 0.88, "shells_with_the_same_sign_of_a": "7 of 7", "same_strongest_shell": true, "mean_change_in_the_largest_principal_value_percent": 23}}, "host_crystal": {"space_group": "P2_1/c", "primitive_cell_Å": ["5.1534 0.0000 -0.0098", "0.0000 5.2249 0.0000", "-0.8617 0.0000 5.2606"], "supercell_matrix": [[-1, -2, -1], [1, -2, 1], [-2, 1, 1]], "nearest_image_Å": 12.5}, "run_times": ["a rough start in PBEsol or PBEsol+U, an HSE06 relaxation, and the couplings in HSE06 and then in the three other methods, in VASP (144 atoms): 9,263 s on 16 vCPUs (Intel Xeon)."]}